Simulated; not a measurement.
{"formula": "Rb2AgSrI5", "space_group": "Cmc2_1", "property": "electric field gradients and quadrupole couplings", "method": {"name": "r²SCAN+rVV10", "program": "dft", "known_error": "In our tests on 74 crystals, 83 quadrupole couplings of various elements lay typically 10% from the measured ones, and within 25% four times in five, though small ones can be far off."}, "notes": ["The gradients are for atoms at rest. Vzz is the tensor's principal value of largest size. A coupling is the size of eQVzz/h, for the isotope's tabulated quadrupole moment Q (Stone, IAEA, INDC(NDS)-0833, 2021). A site's number counts its element's sites in the structure's order.", "Spin–orbit coupling is left out, which can move the gradients at and beside I. In our tests it moved some heavy elements' by next to nothing, and Bi's in Bi₂Se₃ by over half.", "The remaining notes are on the crystal's structure and ground state.", "r²SCAN+rVV10 puts Cu's and Ag's filled d levels too high, so such a compound's gap is typically 1 to 2 eV too narrow, and can close.", "With spin–orbit coupling a gap in r²SCAN+rVV10 is usually too narrow, so it needn't be nearer the real one than the gap without."], "caution": "The crystal's structure or ground state is in some doubt; see the notes after the results.", "structure": {"cell": {"a": 4.799, "b": 20.66, "c": 14.9}, "sites": [["Rb", "4a", 0, 0.1168, 0], ["Rb", "4a", 0, 0.1191, 0.3573], ["Ag", "4a", 0, 0.4474, 0.2658], ["Sr", "4a", 0, 0.1958, 0.6698], ["I", "4a", 0, 0.0374, 0.6668], ["I", "4a", 0, 0.2985, 0.0201], ["I", "4a", 0, 0.3067, 0.3235], ["I", "4a", 0, 0.3519, 0.679], ["I", "4a", 0, 0.4967, 0.9351]], "relaxed_in": "r²SCAN+rVV10", "starting_structure": "a calculated one from the Alexandria database"}, "values": {"sites": {"Rb1": {"Vzz_1e21_V_per_m2": 2.0, "asymmetry": 0.65, "isotope": "87Rb", "quadrupole_coupling_size_MHz": 6.46, "highest_NQR_line_MHz": 3.45}, "Rb2": {"Vzz_1e21_V_per_m2": 2.22, "asymmetry": 0.01, "isotope": "87Rb", "quadrupole_coupling_size_MHz": 7.17, "highest_NQR_line_MHz": 3.59}, "Ag": {"Vzz_1e21_V_per_m2": 6.55, "asymmetry": 0.39}, "Sr": {"Vzz_1e21_V_per_m2": -2.02, "asymmetry": 0.69, "isotope": "87Sr", "quadrupole_coupling_size_MHz": 14.9, "highest_NQR_line_MHz": 2.38}, "I1": {"Vzz_1e21_V_per_m2": 18.8, "asymmetry": 0.51, "Vzz_axis": "along a", "isotope": "127I", "quadrupole_coupling_size_MHz": 312, "highest_NQR_line_MHz": 89.6}, "I2": {"Vzz_1e21_V_per_m2": -10.0, "asymmetry": 0.37, "Vzz_axis": "along b", "isotope": "127I", "quadrupole_coupling_size_MHz": 167, "highest_NQR_line_MHz": 48.8}, "I3": {"Vzz_1e21_V_per_m2": 5.93, "asymmetry": 0.79, "Vzz_axis": "at 16° to its shortest bond (to Ag)", "isotope": "127I", "quadrupole_coupling_size_MHz": 98.7, "highest_NQR_line_MHz": 27.0}, "I4": {"Vzz_1e21_V_per_m2": -4.11, "asymmetry": 0.72, "Vzz_axis": "along a", "isotope": "127I", "quadrupole_coupling_size_MHz": 68.4, "highest_NQR_line_MHz": 18.9}, "I5": {"Vzz_1e21_V_per_m2": 20.6, "asymmetry": 0.13, "Vzz_axis": "towards a neighbouring Ag", "isotope": "127I", "quadrupole_coupling_size_MHz": 343, "highest_NQR_line_MHz": 103}}}, "ground_state": {"method": "r²SCAN+rVV10", "program": "dft", "energy_above_hull_meV_per_atom": 0, "magnetic_order": "none"}, "notes_on_the_results": {"notes": ["By Löwdin's projections, I1's p orbital along the axis of Vzz holds 1.75 electrons, and the two across it 1.84 each on average; I2's p orbital along the axis of Vzz holds 1.88 electrons, and the two across it 1.81 each on average; I5's p orbital along the axis of Vzz holds 1.81 electrons, and the two across it 1.92 each on average. These counts move charge from anions to cations, so they compare only between sites with like neighbours, and to about 0.03 electron. In our tests an imbalance of under 0.2 electron followed the gradient poorly.", "The remaining notes are on the crystal's structure and ground state.", "The ground state's band edges weren't searched for again with spin–orbit coupling, so its gap with that may be too wide."]}, "run_times": {"this_property": ["r²SCAN+rVV10 single point with electric field gradients (18 atoms, 81 k-points): 45 s on 16 vCPUs (Intel Xeon).", "r²SCAN+rVV10 single point (18 atoms, 81 k-points): 64 s on 16 vCPUs (Intel Xeon).", "Together these used 29 vCPU-minutes."]}}